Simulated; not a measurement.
{"material": "Au₂Al with Pd on 5 of 16 Au sites and Sn on 1 of 8 Al sites", "family": "alloyed compounds of solder joints and wire bonds", "design": {"compound": "Au2Al", "pad_additive": "Pd", "pad_percent": 30, "solder_additive": "Sn", "solder_percent": 10}, "formula": "Au11Pd5Al7Sn", "started_from": "a structure of the plain compound from a list of calculated crystals, which a learned potential may have relaxed", "space_group_of_that_start": "Pnma", "method": "r²SCAN, at 0 K, with the cell and atoms relaxed and without spin–orbit coupling", "check_against_measurements": {"summary": "For plain compounds the change of volume passed its check against diffraction, where differences between two missed by 1.6 percentage points (root mean square, 106 crystals), or 2.1 for those of Fe and Co (19). So did an additive's effect on it in alloys without Fe or Co, missing by 0.8 in 10 series. The heat was compared with calorimetry on 52 crystals, and on 11 additions, whose effects it missed by 3.7 kJ for each mole of atoms, against a bar of 2.5, and the energy above rivals is unchecked.", "properties": {"change of volume": {"bar": "missed, with an error in an additive's effect of 1.01 percentage points in alloys with Fe or Co, the only ones that missed, against a bar of 1 and 1.7 for predicting no change", "least_change_taken_as_resolved": "2.2 percentage points"}, "heat of reaction": {"bar": "missed, with an error in a change of 11 kJ for each mole of atoms, against a bar of 8 and 27 for predicting no change", "least_change_taken_as_resolved": "11.1 kJ/mol of atoms"}}}, "warnings": "The compound is in the lowest of the ordered structures that were tried, which isn't always the one that is known, and it may form only when hot or under pressure. Most measured compounds of Cu, Ni, Fe and Co give out more heat than is calculated, so a positive heat needn't mean that one doesn't form. The rivals are the elements and a list of binary compounds, calculated in the same way, with no solid solutions or ternary compounds. Phonons aren't tested.", "volume_change_on_forming_from_the_solid_elements_percent": -4.86, "heat_of_formation_kJ_per_mole_of_atoms": -43.56, "energy_above_its_rivals_kJ_per_mole_of_atoms": 4.06, "rivals_lowest_mixture_by_shares_of_the_atoms": {"Au": 0.083, "Au4Al": 0.417, "AuSn": 0.083, "PdAl": 0.417}, "largest_move_of_an_atom_on_relaxing_angstrom": 0.12, "largest_strain_of_the_cells_shape_percent": 4.1, "passes_the_test_of_stability": true, "test_of_stability": "On relaxing, no atom moves by over 0.6 Å and the cell's shape strains by at most 12%. The crystal also lies at most 5 kJ for each mole of atoms above its rivals, or, if the compound without additives already lies above its own rivals, at most 5 kJ more than that.", "volume_cubic_angstrom_per_atom": 16.114, "density_g_per_cm3": 12.908, "structure_before_relaxing": {"cell_angstrom": [[6.4401, 0.0, 0.0], [3.2201, 6.7994, 0.0], [3.2201, -0.0, 8.8804]], "symbols": ["Al", "Al", "Al", "Al", "Au", "Au", "Pd", "Au", "Au", "Au", "Pd", "Au", "Al", "Al", "Sn", "Al", "Au", "Pd", "Pd", "Au", "Au", "Au", "Pd", "Au"], "fractional_positions": [[0.05098, 0.3688, 0.27924], [0.44902, 0.6312, 0.72076], [0.66978, 0.1312, 0.77924], [0.83022, 0.8688, 0.22076], [0.48861, 0.8491, 0.92369], [0.72593, 0.41441, 0.88374], [0.77407, 0.58559, 0.11626], [0.89034, 0.08559, 0.38374], [0.9123, 0.3491, 0.57631], [0.5877, 0.6509, 0.42369], [0.60966, 0.91441, 0.61626], [0.0114, 0.1509, 0.07631], [0.55098, 0.3688, 0.27924], [0.94902, 0.6312, 0.72076], [0.16978, 0.1312, 0.77924], [0.33022, 0.8688, 0.22076], [0.9886, 0.8491, 0.92369], [0.22593, 0.41441, 0.88374], [0.27407, 0.58559, 0.11626], [0.39034, 0.08559, 0.38374], [0.4123, 0.3491, 0.57631], [0.0877, 0.6509, 0.42369], [0.10966, 0.91441, 0.61626], [0.5114, 0.1509, 0.07631]]}, "structure_after_relaxing": {"cell_angstrom": [[6.1623, -0.0055, -0.0018], [3.075, 6.8345, -0.0199], [3.0786, -0.0268, 9.1782]], "symbols": ["Al", "Al", "Al", "Al", "Au", "Au", "Pd", "Au", "Au", "Au", "Pd", "Au", "Al", "Al", "Sn", "Al", "Au", "Pd", "Pd", "Au", "Au", "Au", "Pd", "Au"], "fractional_positions": [[0.05143, 0.37627, 0.275], [0.43721, 0.64222, 0.71721], [0.66786, 0.12649, 0.78029], [0.83755, 0.85452, 0.2187], [0.50178, 0.84025, 0.92882], [0.70566, 0.42622, 0.88435], [0.77667, 0.57965, 0.11865], [0.88865, 0.08289, 0.38508], [0.90507, 0.35553, 0.57037], [0.58235, 0.66217, 0.42065], [0.62565, 0.90086, 0.61843], [0.00519, 0.15583, 0.08708], [0.54551, 0.3782, 0.27689], [0.95479, 0.63346, 0.72043], [0.17432, 0.12883, 0.78036], [0.33805, 0.85428, 0.22044], [0.98832, 0.8342, 0.92647], [0.23566, 0.41955, 0.87826], [0.27054, 0.58592, 0.11891], [0.39188, 0.08521, 0.38369], [0.42094, 0.35185, 0.57338], [0.0886, 0.6545, 0.42142], [0.09802, 0.91496, 0.61758], [0.50826, 0.15615, 0.07757]]}, "additives_sites": "One ordered arrangement, the lowest that the learned potential PET-MAD found on relaxing candidates. It also gave the starting volume.", "run_times": ["search of arrangements with the learned potential PET-MAD (24 atoms): 88 s on 16 vCPUs (Intel Xeon).", "r²SCAN relaxation of the cell (24 atoms): 212 s on 16 vCPUs (AMD EPYC).", "r²SCAN relaxation of the cell (24 atoms): 430 s on 60 vCPUs (AMD EPYC).", "r²SCAN bands in the DFT code (24 atoms): 239 s on 60 vCPUs (Intel Xeon)."]}